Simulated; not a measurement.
{"formula": "La2RhAg", "space_group": "P2_1/m", "property": "optical response and colour of a metal", "method": {"name": "r²SCAN", "program": "dft", "known_error": "In our tests on 21 metals, its reflectance near 633 nm missed the measured one by 4 percentage points in the median, but by 19 to 28 in copper, TiN and AuAl₂, and in an earlier test by 38 in VN."}, "notes": ["The spectrum is that of independent particles, without local fields or spin–orbit coupling. The free electrons' damping isn't calculated, but taken as 0.1 eV. The transitions between bands are smeared by 0.1 eV, and their lifetimes, which would smooth peaks and dips, are left out.", "A reflectance is a flat surface's at normal incidence, and the colour is that of its mirror reflection in daylight. They and ε are means over polarisations. The film is free-standing and has that mean ε, and the sunlight is AM1.5G. The sphere is far smaller than the wavelength, and a value for a range is a mean over photon energy.", "r²SCAN puts the filled d bands of Ag too high, so any transitions from them begin too low, in a true metal by some tenths of an eV. r²SCAN misplaces the f levels of La, so the transitions from or to them are unreliable.", "The lowest plasmon is taken as the first energy at which ε₁ rises through zero with an ε₂ under 2, or under 5 if that zero is sharp. The strongest peak of energy loss can lie far higher. Over 8 eV ε₁ often grazes zero, so the plasmon can be many eV wide, and another zero could have counted. Its energy hasn't been tested against measurement."], "structure": {"cell": {"a": 6.117, "b": 4.498, "c": 8.284, "beta": 110.73}, "sites": [["La", "2e", 0.2164, 0.25, 0.1615], ["La", "2e", 0.2478, 0.25, 0.7237], ["Rh", "2e", 0.6969, 0.25, 0.0426], ["Ag", "2e", 0.6564, 0.25, 0.5362]], "relaxed_in": "r²SCAN", "starting_structure": "a guess, made by putting other elements into another crystal's structure, and relaxing or resizing it with learned potentials"}, "values": {"unscreened_plasma_energy_of_free_electrons_eV": 3.41, "least_unscreened_plasma_energy_over_polarisations_eV": 2.92, "polarisation_of_plasmon_and_onset": "in the direction in which the crystal conducts best", "lowest_plasmon_eV": 11.18, "interband_onset_eV": null, "reflectance_percent": {"450 nm": 53, "550 nm": 52, "633 nm": 52, "650 nm": 51}, "permittivity_at_633_nm": {"ε1": 1.0, "ε2": 19}, "interband_ε2": {"0.5 eV": 82, "0.75 eV": 34, "1 eV": 21, "1.25 eV": 17, "1.5 eV": 19, "2 eV": 18, "3 eV": 12, "5 eV": 6.4}, "colour_CIELAB": {"L*": 77, "a*": -1, "b*": -1, "C*": 1}, "sunlight_absorbed_by_an_opaque_piece_percent": 43, "daylight_through_a_10_nm_film_percent": 25, "width_of_hyperbolic_range_eV": 0.0, "absorption_of_a_small_sphere_in_water_um2_per_um3": {"400 to 700 nm": 17, "700 to 1350 nm": 7.1}, "mean_interband_ε2_from_800_to_2500_nm": 29}, "ground_state": {"method": "r²SCAN", "program": "dft", "energy_above_hull_meV_per_atom": 0, "magnetic_order": "none"}, "notes_on_the_results": {"notes": ["The free electrons' plasma energy is 3.41 eV (4.1 along b, 3.1 at 41° from c and 2.9 at 20° from a). The plasmon is given for light polarised in the direction in which the crystal conducts best. That polarisation's ε₁ first rises through zero at 1.47 eV, but with an ε₂ of 18 that is too damped to count as a plasmon. The lowest zero that is sharp, or has little loss, is the plasmon at 11.18 eV.", "For light polarised in the direction in which the crystal conducts best, the ε₂ of the transitions between bands is already over 1 at 0.3 eV, the lowest energy that is looked at, so no onset is given. A clear window, in which it stays under 1 just above the plasmon, is looked for only where the plasmon lies under 5 eV.", "At 633 nm, depending on the polarisation, the reflectance runs from 50 to 52%, a contrast of 3 points by the unrounded values.", "The absorption of a small sphere of it in water has no strong, clear peak between 0.5 and 5 eV, but rises to 78 μm² per μm³ by 5 eV. The sphere's plasmon needs ε₁ near −3.5 and a small ε₂.", "From 1.95 eV to 2.37 eV, ε₁ is negative for one polarisation and positive for another, and that is the widest of several such stretches. But to count as hyperbolic it has to be larger in size than ε₂ in both, and no such range is 0.05 eV wide. Within that stretch it comes nearest at 2.20 eV, where ε is −1.3 + 17i along b and 3.0 + 18i along c."]}, "run_times": {"this_property": ["r²SCAN single point with independent-particle optics (8 atoms, 270 k-points, 135-point k-mesh for the optics, 177 bands, k·p interpolation between the k-points): 3.0 min on 4 vCPUs (AMD EPYC)."]}}